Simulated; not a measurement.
{"formula": "Gd2H2I3Cl", "space_group": "P3m1", "property": "magnetic ground state among collinear orders", "method": {"name": "r²SCAN+rVV10", "program": "dft", "known_error": "On compounds whose moments are Gd's in our tests, it told rightly whether a magnet has a net moment or is an antiferromagnet in 74 of 88, and gave a net moment to 14 of the 68 antiferromagnets. Its competing phases and elements may have used any of our builds. Put on one zero, their energies agreed within 0.13 meV per atom in nine of ten, but about one magnetic run in fifty ended in another state."}, "notes": ["The moments are spins alone, and a site's is that within a sphere whose radius is about 0.4 of its atom's shortest bond.", "A label such as Gd1 counts that element's sites, in the structure's order.", "The values with spin–orbit coupling rest on a further run, with no atom moved and the spins started along c. All the others leave it out.", "The gap of a halide in r²SCAN+rVV10 is typically 25 to 35% too narrow, by our tests.", "With spin–orbit coupling a gap in r²SCAN+rVV10 is usually too narrow, so it needn't be nearer the real one than the gap without.", "The nearest spins form triangles, whose three spins can't all be opposed. So a non-collinear order, which this search leaves out, may be lower."], "caution": "Some of these results are doubtful; see the notes after them.", "structure": {"cell": {"a": 3.967, "c": 14.805}, "sites": [["Gd", "1a", 0, 0, 0], ["Gd", "1a", 0, 0, 0.4732], ["H", "1b", "1/3", "2/3", 0.4765], ["H", "1c", "2/3", "1/3", 0.9998], ["I", "1b", "1/3", "2/3", 0.1444], ["I", "1b", "1/3", "2/3", 0.8553], ["I", "1c", "2/3", "1/3", 0.6189], ["Cl", "1c", "2/3", "1/3", 0.3605]], "relaxed_in": "r²SCAN+rVV10", "starting_structure": "a calculated one from the Open Quantum Materials Database"}, "values": {"magnetic_order": "antiferromagnetic", "kind_of_order_is_decided_in_this_method": true, "net_moment_μB_per_formula_unit": 0.0, "site_moments_μB": {"Gd1": [6.88, -6.88], "Gd2": [6.88, -6.88]}, "with_spin_orbit": {"sizes_of_spin_moments_μB": {"Gd": 6.85}}, "without_it_on_the_same_k_points": {"sizes_of_spin_moments_μB": {"Gd": 6.88}}, "list_of_orders": [{"order": "the ground state's order (spins opposed in 2/3 of the Gd1–Gd1 pairs at 3.97 Å, 2/3 of the Gd2–Gd2 pairs at 3.97 Å, none of the Gd1–Gd2 pairs at 7.01 Å and none at 7.80 Å)", "energy_meV_per_magnetic_atom": -2.6}, {"order": "spins opposed in 2/3 of the Gd1–Gd1 pairs at 3.97 Å, 2/3 of the Gd2–Gd2 pairs at 3.97 Å, all of the Gd1–Gd2 pairs at 7.01 Å and none at 7.80 Å", "energy_meV_per_magnetic_atom": -2.5}, {"order": "spins opposed in 2/3 of the Gd1–Gd1 pairs at 3.97 Å, 2/3 of the Gd2–Gd2 pairs at 3.97 Å, none of the Gd1–Gd2 pairs at 7.01 Å and all at 7.80 Å", "energy_meV_per_magnetic_atom": -2.5}, {"order": "parallel spins", "energy_meV_per_magnetic_atom": 0}]}, "ground_state": {"method": "r²SCAN+rVV10", "program": "dft", "energy_above_hull_meV_per_atom": 9}, "notes_on_the_results": {"notes": ["By their coarse meshes of k-points, the list's energies can be several meV off.", "Spins are opposed in 2/3 of the Gd1–Gd1 pairs at 3.97 Å and in 2/3 of the Gd2–Gd2 pairs at 3.97 Å. The spins form alternating (100) layers, 3.4 Å apart.", "This is the lowest state found from ten collinear starts. The list's distances and energies, per Gd, are from rougher runs with fewer k-points, on the structure relaxed from parallel spins. With the full k-points, and relaxed only where that promised a gain, this state lies 2.5 meV per Gd below parallel spins. Relaxing this order promised next to no gain, so its structure is the one to which the parallel start relaxed. The list leaves out further states, from −2.5 up."]}}